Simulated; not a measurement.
{"formula": "C10H16Cl3N5Os", "space_group": "C2/c", "property": "refractive index and optical absorption", "method": {"name": "r²SCAN+rVV10 by independent particles, moved to HSE06's gap, without excitons, local fields, phonons or spin–orbit coupling", "program": "dft", "known_error": "In our tests on three crystals of molecules or rare-gas atoms the refractive index was 6 to 9% too high, partly because their relaxed cells are denser than the measured ones."}, "notes": ["If p, d or f levels of Os form a band edge, spin–orbit coupling mixes them, which can brighten a weak or forbidden transition, though not one that parity forbids.", "If this gap lies between the filled and the empty d levels of Os, excitations within that shell can absorb light far below it.", "The onsets rest on HSE06's gap, which is too narrow in such crystals, and leave out excitons, which lower a real edge and so take back much of that error, or reverse it. In our two tests, that gap lay 0.3 and 0.4 eV above the measured edge of absorption.", "Coordinates of k are in the reciprocal axes of the conventional cell.", "The remaining notes are on the crystal's structure and ground state.", "In a crystal of molecules, the gap in r²SCAN+rVV10 was typically 35 to 45% narrower than by G₀W₀ in our tests."], "caution": "Some of these results are doubtful; see the notes after them.", "values": {"refractive_index_at_long_wavelengths": 1.79, "electronic_permittivity": 3.22, "refractive_index_at_589_nm": 1.84, "refractive_index_at_589_nm_by_polarisation": {"at 42° from a": 1.79, "at 43° from c": 1.84, "along b": 1.89}, "birefringence_at_long_wavelengths": 0.091, "birefringence_at_589_nm": 0.103, "abbe_number": 24, "onset_of_direct_absorption_at_1_per_μm_eV": 3.29, "onset_above_band_gap_eV": 0.03, "onset_of_direct_absorption_at_10_per_μm_eV": 4.18, "direct_absorption_at_589_nm_per_μm": 0, "efficiency_of_an_ideal_solar_cell_0.5_μm_thick_by_direct_absorption_percent": 1.2}, "structure": {"cell": {"a": 10.058, "b": 14.568, "c": 10.033, "beta": 91.77}, "sites": [["Os", "4e", 0, 0.158, 0.25], ["C", "8f", 0.118, 0.3447, 0.5489], ["C", "8f", 0.1372, 0.4798, 0.3799], ["C", "8f", 0.1848, 0.2322, 0.7382], ["C", "8f", 0.1827, 0.4165, 0.4874], ["C", "8f", 0.2066, 0.3096, 0.6461], ["N", "4e", 0, 0.2704, 0.25], ["N", "8f", 0.1792, 0.1423, 0.3569], ["N", "8f", 0.1953, 0.0789, 0.4549], ["H", "8f", 0.0194, 0.3192, 0.5251], ["H", "8f", 0.0339, 0.4648, 0.353], ["H", "8f", 0.1048, 0.1887, 0.699], ["H", "8f", 0.1228, 0.0319, 0.4702], ["H", "8f", 0.1454, 0.4487, 0.9114], ["H", "8f", 0.1585, 0.2567, 0.8368], ["H", "8f", 0.1979, 0.4726, 0.2918], ["H", "8f", 0.2259, 0.3096, 0.2476], ["Cl", "4e", 0, 0.9841, 0.25], ["Cl", "8f", 0.1089, 0.1407, 0.0458]], "relaxed_in": "r²SCAN+rVV10", "starting_structure": "a measured one from the Crystallography Open Database"}, "ground_state": {"method": "r²SCAN+rVV10", "program": "dft", "energy_above_hull_meV_per_atom": 255, "magnetic_order": "none"}, "notes_on_the_results": {"notes": ["Every transition is moved up by 1.17 eV, which makes the least direct gap 3.29 eV, as in HSE06. The band gap in HSE06 is 3.26 eV, and without phonons nothing is absorbed between the two.", "The transition across r²SCAN+rVV10's least direct gap, at a point near k = (0.3, 0.14, 0.09), is forbidden or nearly so: its Kane energy 2|p|²/m is under 0.01 eV. No transition at that point up to 3.0 eV higher has a mean Kane energy of 1 eV.", "The polarisations' onsets lie close together: their spread, from where one reaches 1 per μm to where all do, is 0.01 eV.", "Up to 10 eV, the mean ε₂, smoothed by 0.1 eV, has peaks of 1.2 at 5.0 eV, 1.9 at 5.7 eV, 4.0 at 6.5 eV and 5.0 at 7.6 eV.", "Spin–orbit coupling, which is left out, narrows the least direct gap by 0.10 eV, and may move the onsets by as much."]}, "run_times": {"this_property": ["HSE06 single point with band energies (70 atoms, 18 k-points, bands at 6 k-points): 43 s on 32 vCPUs (Intel Xeon).", "r²SCAN+rVV10 single point with independent-particle optics (70 atoms, 24 k-points, 12-point k-mesh for the optics, 302 bands, k·p interpolation between the k-points): 87 s on 16 vCPUs (Intel Xeon).", "r²SCAN+rVV10 single point with independent-particle optics (70 atoms, 24 k-points, 1 k-point for the optics, 102 empty bands): 36 s on 16 vCPUs (Intel Xeon).", "Together these used 56 vCPU-minutes."]}}